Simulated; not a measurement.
{"formula": "Pd2P2O7", "space_group": "C2/c", "property": "Seebeck coefficient against doping and temperature", "of": {"carriers": "holes"}, "method": {"name": "Boltzmann equation at a constant relaxation time, on HSE06's bands with spin–orbit coupling, as our own script fitted them to its levels and r²SCAN's", "program": "The DFT code and BoltzTraP2 26.3.1"}, "notes": ["BoltzTraP2 interpolated the bands from 229 k-points that symmetry leaves distinct, and misses further points near the edges by about 2 meV.", "Each mass is that of one parabolic band with as many holes and the same conductivity or Seebeck coefficient.", "The values without an axis are for grains of all orientations side by side. In so low a symmetry the axes are the conductivity's principal ones, which are found anew at each doping and temperature.", "While one sign of carrier conducts, the coefficient depends on how the relaxation time changes with energy, and not on its length. The second set of values has scattering in proportion to the density of states, which in doped crystals missed measurements by more, nearly always falling short, and sometimes had the wrong sign.", "Doping only moves the Fermi level in the static crystal's bands, which is crude at 10²¹ per cm³. Phonon drag and polarons are left out, and whether the crystal can be so doped or so heated isn't calculated.", "The remaining notes are on the crystal's structure and ground state.", "In our tests on compounds of Rh, Ir, Pd, Pt or Au with oxygen or a halogen, the gap in r²SCAN was typically 30 to 50% narrower than HSE06's, which may itself be too wide."], "caution": "Some of these results are doubtful; see the notes after them.", "values": {"net_doping_per_cm3": [1e+18, 1e+19, 1e+20, 1e+21], "seebeck_coefficient_microvolt_per_K": {"300 K": [785, 586, 388, 188], "600 K": [820, 622, 423, 222], "900 K": [837, 639, 440, 239]}, "seebeck_coefficient_with_scattering_by_density_of_states_microvolt_per_K": {"300 K": [777, 579, 381, 186], "600 K": [829, 630, 432, 233], "900 K": [850, 652, 453, 253]}, "seebeck_coefficient_by_axis_microvolt_per_K": {"best conducting": {"300 K": [790, 591, 393, 191], "600 K": [816, 618, 419, 217], "900 K": [832, 633, 434, 233]}, "second": {"300 K": [758, 560, 361, 158], "600 K": [795, 596, 398, 196], "900 K": [866, 668, 469, 267]}, "third": {"300 K": [817, 619, 421, 227], "600 K": [864, 666, 467, 267], "900 K": [824, 625, 427, 227]}}, "conductivity_over_relaxation_time_1e18_per_ohm_m_s": {"300 K": [0.0021, 0.021, 0.21, 2.0], "600 K": [0.0015, 0.015, 0.15, 1.4], "900 K": [0.0011, 0.011, 0.11, 1.1]}, "conductivity_over_relaxation_time_by_axis_1e18_per_ohm_m_s": {"best conducting": {"300 K": [0.0039, 0.039, 0.39, 3.7], "600 K": [0.0027, 0.027, 0.27, 2.6], "900 K": [0.002, 0.02, 0.2, 1.9]}, "second": {"300 K": [0.0017, 0.017, 0.17, 1.4], "600 K": [0.00094, 0.0094, 0.093, 0.84], "900 K": [0.0007, 0.007, 0.07, 0.7]}, "third": {"300 K": [0.00078, 0.0078, 0.078, 0.76], "600 K": [0.00077, 0.0077, 0.077, 0.77], "900 K": [0.00065, 0.0065, 0.065, 0.6]}}, "fermi_level_below_the_valence_band_top_eV": {"300 K": [-0.19, -0.13, -0.07, -0.01], "600 K": [-0.42, -0.3, -0.18, -0.06], "900 K": [-0.66, -0.48, -0.3, -0.12]}, "conductivity_mass_in_electron_masses": {"300 K": [13, 13, 13, 14], "600 K": [19, 19, 19, 20], "900 K": [25, 25, 25, 26]}, "seebeck_mass_in_electron_masses": {"300 K": [9.5, 9.5, 9.5, 8.6], "600 K": [6.3, 6.3, 6.2, 5.8], "900 K": [4.8, 4.8, 4.7, 4.5]}, "highest_power_factor_over_relaxation_time_1e10_W_per_m_K2_s": {"300 K": 6.9, "600 K": 6.8, "900 K": 6.1}, "doping_at_that_power_factor_per_cm3": {"300 K": 1e+21, "600 K": 1e+21, "900 K": 1e+21}, "seebeck_coefficient_at_that_power_factor_microvolt_per_K": {"300 K": 191, "600 K": 222, "900 K": 239}, "gap_of_these_bands_eV": 2.85}, "structure": {"cell": {"a": 13.193, "b": 5.321, "c": 8.016, "beta": 97.72}, "sites": [["Pd", "4a", 0, 0, 0], ["Pd", "4c", 0.25, 0.25, 0], ["P", "8f", 0.1094, 0.3758, 0.2686], ["O", "4e", 0, 0.5136, 0.25], ["O", "8f", 0.1116, 0.2509, 0.0917], ["O", "8f", 0.1129, 0.1894, 0.4113], ["O", "8f", 0.1902, 0.424, 0.788]], "relaxed_in": "r²SCAN", "starting_structure": "a calculated one from the Materials Project"}, "ground_state": {"method": "r²SCAN", "program": "dft", "energy_above_hull_meV_per_atom": 0, "magnetic_order": "none"}, "notes_on_the_results": {"notes": ["The holes are so heavy that they may hop rather than move in bands, which the calculation assumes.", "The bands are r²SCAN's, corrected by a fit to HSE06's own levels at 36 k-points. Near the edges the fit misses a point that is left out of it by about 4 meV, on average.", "The bands have a gap of 2.85 eV, against a gap of 1.15 eV in r²SCAN with spin–orbit coupling.", "Within 0.3 eV of their top, the valence bands have maxima at the zone-boundary point k = (1, 0, 0) (one valley), at a point near k = (1, 0.42, −0.5) (2 valleys, 0.08 eV lower) and at a point near k = (0, 0.19, 0) (2 valleys, 0.28 eV lower). Here k is in the reciprocal axes of the conventional cell. Valleys with a barrier of under 15 meV between them count as one.", "The highest power factor is sought among the dopings of 10¹⁷ to 10²¹ per cm³ that give the coefficient the carriers' own sign, and leave the Fermi level within 0.5 eV of the gap. At 600 and 900 K it is still rising at one of those limits.", "The remaining notes are on the crystal's structure and ground state.", "Learned potentials relaxed some other structures of this formula and put them higher, and DFT didn't calculate them, so one may still be lower."], "on_the_method": {"known_error": "In our only tests with gaps over 1 eV in r²SCAN, on three oxides and TiCoSb, whose gaps reach 2.2 eV, it fell short of all 14 measured coefficients, typically by a third."}}, "run_times": {"this_property": ["r²SCAN+SOC single point with band energies, 7 runs (22 atoms, 36 k-points): from 14 s (bands at 6 k-points) to 45 s (bands at 61 k-points) on 16 vCPUs (AMD EPYC), summing to 3.8 min.", "Gaussian-process model of a hybrid's correction to the bands, 3 runs: 1 to 2 s each on 4 vCPUs (AMD EPYC), summing to 4 s.", "HSE06+SOC single point with band energies, 3 runs (22 atoms, 15 k-points, light settings): from 1.8 min (bands at 9 k-points) to 2.1 min (bands at 12 k-points) on 32 vCPUs (AMD EPYC), summing to 5.8 min.", "BoltzTraP2, band interpolation and Boltzmann transport (22 atoms, 16 bands, 229 irreducible k-points): 4 s on 4 vCPUs (AMD EPYC).", "BoltzTraP2, band interpolation and search for valleys (22 atoms, 16 bands, 229 irreducible k-points): 2 s on 4 vCPUs (AMD EPYC).", "Together these used 4.1 vCPU-hours."]}}